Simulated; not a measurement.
{"formula": "Pb2O(CO3)", "space_group": "P2_12_12_1", "property": "piezoelectric response", "method": {"name": "r²SCAN, from the Berry phases and stresses of strained cells, the Born charges and the vibrations at Γ, at 0 K", "program": "dft", "known_error": "In our tests of r²SCAN on three crystals like wurtzite, d₃₃ was 2 to 20% from the measured one, and a soft crystal's coefficients, or those whose electrons' and atoms' parts largely cancel, can be much further off."}, "notes": ["The coefficients are the independent ones of one domain, in Voigt's notation, with x along a and y in the plane of a and b. e is for a held strain, and d for a free crystal. Both change sign in the inverted crystal.", "The values leave out spin–orbit coupling.", "The remaining notes are on the crystal's structure and ground state.", "The gap in r²SCAN is typically 20 to 30% too narrow, by our tests.", "With spin–orbit coupling a gap in r²SCAN is usually too narrow, so it needn't be nearer the real one than the gap without."], "caution": "Some of these results are doubtful; see the notes after them.", "values": {"largest_longitudinal_e_C_per_m2": 0.01, "largest_longitudinal_d_pC_per_N": 0.3, "largest_shear_d_pC_per_N": 9.4, "size_of_hydrostatic_d_pC_per_N": 0.0, "largest_longitudinal_g_mV_m_per_N": 1.8, "largest_thickness_coupling_k2_percent": 0.0, "largest_shear_thickness_coupling_k2_percent": 0.3, "largest_clamped_film_e31f_C_per_m2": 0.14, "largest_harvesting_figure_GPa": 0.1, "e_C_per_m2": {"e14": 0.14, "e25": 0.02, "e36": -0.13}, "d_pC_per_N": {"d14": 9.4, "d25": 1.2, "d36": -9.2}, "elastic_constants_GPa": {"C11": 72.7, "C12": 7.9, "C13": 29.8, "C22": 18.3, "C23": 8.6, "C33": 69.3, "C44": 14.4, "C55": 18.7, "C66": 13.7}}, "structure": {"cell": {"a": 5.154, "b": 9.412, "c": 9.29}, "sites": [["Pb", "4a", 0.0116, 0.0479, 0.0745], ["Pb", "4a", 0.0454, 0.2393, 0.6536], ["C", "4a", 0.0093, 0.5037, 0.1069], ["O", "4a", 0.0159, 0.4933, 0.9676], ["O", "4a", 0.0429, 0.8172, 0.0683], ["O", "4a", 0.2072, 0.9997, 0.3264], ["O", "4a", 0.2237, 0.517, 0.1768]], "relaxed_in": "r²SCAN", "starting_structure": "a measured one from the Crystallography Open Database"}, "ground_state": {"method": "r²SCAN", "program": "dft", "energy_above_hull_meV_per_atom": 0, "magnetic_order": "none"}, "notes_on_the_results": {"notes": ["The longitudinal e is largest in size along (x, y, z) = (0.58, 0.58, 0.58), at +0.01 C/m². Of that, −0.10 comes from the electrons with the atoms held, and +0.11 from the atoms' shifts, to which the vibration at 109 cm⁻¹ (59% O, 29% Pb and 12% C, by kinetic energy) gives +0.12.", "A plate's most nearly longitudinal thickness vibration has a coupling k² of under 0.1%, however the plate is cut. A shear thickness vibration's k² is up to 0.3%, with the normal along (x, y, z) = (0.61, 0.79, 0.00). Its motion is along (x, y, z) = (0.00, 0.00, 1.00), with an e of 0.08 C/m² in size and a stiffness at zero field of 16.0 GPa. The static permittivity along that normal is 16.3.", "In a film that its substrate holds in the plane, the transverse coefficient e₃₁,f, which is the charge on its faces for a stretch in the plane, is up to 0.14 C/m² in size, with the film's normal along a. With that normal, e₃₁,f is −0.14 C/m² for a stretch along (x, y, z) = (0.00, 0.71, −0.71), against +0.14 for one across that. Of the −0.14, +0.09 comes from the electrons with the atoms held, and −0.23 from the atoms' shifts, to which the vibration at 109 cm⁻¹ (59% O, 29% Pb and 12% C, by kinetic energy) gives −0.31. The harvesting figure e₃₁,f²/ε is up to 0.10 GPa, with the normal along c, where e₃₁,f is 0.13 C/m² in size and the film's relative permittivity is 17.8.", "In size, the largest longitudinal d is 0.3 pC/N, along (x, y, z) = (0.58, 0.58, 0.58). The largest voltage coefficient g of a plate with electrodes on its faces, which is d over the free crystal's permittivity, both along its normal, is 1.8 mV m/N, along (x, y, z) = (0.50, 0.65, 0.57). The largest shear coefficient of any cut is 9.4 pC/N in size, with the field along a, and the shear in the plane normal to the field. The crystal isn't polar, so an equal pressure on all sides gives no polarisation.", "The electrons' and the atoms' parts largely cancel, so e and the figures that follow from it are rough."]}, "run_times": {"this_property": ["r²SCAN DFPT Γ-point phonons, permittivity and Born charges with their ground state (28 atoms, 24 k-points, further k-points of its own for the field's response): 75 s on 16 vCPUs (AMD EPYC).", "r²SCAN single point with Berry-phase polarisation (28 atoms, 45 k-points): 38 s on 4 vCPUs (Intel Xeon).", "r²SCAN single point with Berry-phase polarisation, 6 runs (28 atoms, 45 k-points): 10 to 30 s each on 16 vCPUs, summing to 1.8 min.", "Together these used 52 vCPU-minutes."]}}